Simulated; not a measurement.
{"material": "amorphous SiO₂/largely crystalline HfO₂ with an oxide layer of 50% Lu and 50% Nd", "family": "dipole layers between amorphous silica and largely crystalline hafnia", "design": {"dopant": "Lu", "codopant": "Nd", "share": 50}, "added_cations_1e14_per_cm2": {"Lu": 3.63, "Nd": 3.63}, "method": "Learned potentials made this structure. NEP89 quenched the two films, and PET-MAD relaxed them, and then, with every mass set to 25 u, melted the middle of the stack at 5000 K, held it at 3200 K for 4.5 ps, cooled it to 1400 K in 9 ps and then to 100 K, and relaxed it. r²SCAN in our DFT code at 500 eV (PAW, Γ point, dipole correction) then relaxed it for up to 12 steps, towards 0.12 eV/Å. Atoms tagged 0 stayed where the potentials put them, and those tagged 2 moved as one body. The undoped stacks' and crystalline oxides' values were calculated beforehand in our DFT code, with the same PAW files. A threshold shift is the vacuum step of a blank, which is the same stack with a layer of HfO₂, less this stack's. The learned potential is poor for open 4f shells, so it melted La in place of Nd, and only the DFT relaxation tells the two apart. There Nd is trivalent, with its 4f electrons held in the core, so their levels are left out of the gap.", "check_against_measurements": "This method missed its check: for six elements, differences between mean shifts were 0.32 V off, where 0.25 was allowed and predicting no change gives 0.44. That supports a large change's direction, and not its size. The other quantities are unchecked. No measured shift was compared for Lu. No measured shift was compared for Nd.", "limits": "There is no silicon channel, gate metal or fixed charge, and the layer was put at the interface by hand. The potentials have no explicit long-range electrostatics. PET-MAD's energies favour large dipoles more than r²SCAN's do, so it probably exaggerates differences between layers. The slab's free faces can set its gap. The melt's height is fixed by an assumed volume for each oxide, which the added thickness mostly repeats.", "note": "This is one small glass. Its step scatters from glass to glass by 0.6 to 1.2 V, depending on the layer, so only the mean of many is a prediction. A state's shares are as our DFT code divides it among the atoms, and another division would give other shares.", "caution": "Some of these results are doubtful; see the notes after them.", "zero_of_the_shifts": "The blank only adds HfO₂ to HfO₂, which should shift nothing, yet its vacuum step lies 0.26 ± 0.05 V from that of the stack with no layer, for an unknown cause. So the zero of these shifts is unsure by about that much, and those from the blank were mostly more negative than the measured ones.", "threshold_shift_of_all_cells_V": {"mean": -0.295, "standard_error": 0.064, "cells": 128, "mean_from_the_stack_with_no_layer": -0.03}, "r2SCAN": {"vacuum_step_hafnia_less_silica_eV": -0.572, "slab_gap_eV": 4.243, "highest_filled_state_shares": {"Si": 0.01, "O": 0.94, "Hf": 0.0, "Nd": 0.03, "Lu": 0.01}, "lowest_empty_state_shares": {"Si": 0.1, "O": 0.64, "Hf": 0.09, "Nd": 0.12, "Lu": 0.05}, "threshold_shift_V": -1.269, "largest_force_left_eV_per_angstrom": 0.09, "dopants": {"Lu": {"effective_coordination_number": 5.76, "oxygen_bond_angstrom": 2.237, "share_of_its_oxygens_on_Si": 0.37, "share_of_its_oxygens_on_Hf": 0.58}, "Nd": {"effective_coordination_number": 4.81, "oxygen_bond_angstrom": 2.392, "share_of_its_oxygens_on_Si": 0.47, "share_of_its_oxygens_on_Hf": 0.35}}, "Si_O_Si_bridges": 42, "oxygens_on_one_Si": 12, "O_O_bonds": 0}, "structure_from_the_learned_potentials": {"cell_angstrom": [10.5, 10.5, 29.0], "elements": "Si O O O O Si Si O O O Si O Si O O Si Si O Si Si O O O O O O O Si O O Si O O O O O O O Si O Si Si O O Si O Si O O O O Si O O O O Si O O O Si O O Si O O Si O O Si Si Si O O O O Hf O O Hf Hf O O O O O Hf O O O O O Hf O O O Hf O O O O O O Hf O O Hf Hf Hf O O O O O Hf O O Hf Hf Hf O O Hf O O Hf O O O O Hf Hf O O Hf O Hf O Hf Hf O Hf Hf O Nd Lu O O Nd O O Lu Nd Lu O Lu Nd O O O O O O O", "tags": "11111010010010001101010101001101001111001001101010010010000111100101101111211121121112111212112221221111212212122111111222222121212211222212222211111111111111111111", "positions_angstrom": [[5.972, 3.322, 14.935], [4.936, 6.909, 11.997], [2.608, 3.207, 11.921], [7.529, 9.133, 12.585], [7.216, 2.85, 19.855], [1.683, 9.349, 5.878], [9.172, 6.838, 9.564], [3.358, 4.165, 8.474], [4.925, 0.256, 5.635], [8.32, 8.018, 10.246], [9.61, 0.079, 6.062], [5.833, 0.377, 8.102], [3.879, 2.341, 11.4], [0.012, 7.313, 8.754], [5.95, 8.423, 5.306], [5.747, 9.278, 8.372], [8.389, 1.535, 9.868], [6.859, 2.629, 13.633], [7.364, 8.308, 6.15], [6.815, 3.202, 12.113], [2.105, 6.207, 7.721], [0.041, 3.955, 12.101], [8.967, 1.576, 5.884], [7.103, 3.491, 16.145], [4.511, 8.769, 7.427], [5.36, 8.693, 9.86], [7.072, 8.589, 7.733], [4.584, 9.181, 5.833], [7.827, 0.016, 10.104], [3.991, 0.922, 12.24], [1.116, 0.447, 8.183], [7.694, 4.603, 12.141], [8.209, 4.13, 6.574], [3.106, 8.949, 5.155], [9.442, 5.869, 13.533], [9.088, 8.314, 17.939], [7.586, 2.38, 10.97], [5.242, 3.219, 11.645], [8.014, 2.541, 6.806], [8.266, 6.064, 8.475], [9.003, 7.056, 16.817], [0.682, 6.831, 7.35], [0.907, 7.991, 6.271], [9.808, 9.719, 11.623], [4.304, 7.762, 10.781], [1.533, 2.036, 8.168], [8.25, 9.335, 11.163], [8.243, 2.182, 8.378], [1.608, 4.921, 10.131], [2.145, 10.183, 7.19], [6.48, 2.259, 6.398], [0.356, 0.255, 10.916], [10.131, 0.107, 7.62], [10.202, 5.732, 6.694], [4.804, 2.225, 15.211], [7.892, 6.78, 5.981], [8.597, 5.654, 6.925], [3.987, 2.076, 7.208], [8.492, 9.428, 5.742], [9.533, 5.888, 10.801], [1.573, 4.465, 11.697], [3.568, 6.664, 9.784], [9.96, 1.501, 10.36], [5.31, 1.259, 6.839], [0.48, 10.253, 5.184], [3.612, 1.979, 9.836], [3.064, 2.584, 8.406], [1.192, 10.253, 9.633], [3.282, 8.916, 11.464], [2.675, 5.5, 9.041], [2.889, 10.18, 12.415], [9.311, 5.051, 12.163], [2.109, 5.537, 18.222], [3.693, 2.829, 20.069], [1.984, 9.381, 22.031], [0.198, 3.663, 16.217], [0.322, 9.615, 18.376], [10.413, 6.288, 16.682], [8.982, 9.381, 22.03], [3.878, 9.576, 18.491], [1.986, 6.956, 19.66], [3.734, 9.055, 23.844], [5.506, 8.37, 18.17], [0.333, 2.847, 19.73], [0.216, 0.302, 20.15], [1.979, 1.408, 21.83], [0.435, 4.263, 18.168], [0.266, 8.106, 19.79], [3.712, 5.55, 20.238], [5.483, 4.129, 22.03], [7.321, 0.359, 20.163], [8.984, 4.133, 22.033], [5.523, 6.995, 19.693], [5.497, 0.417, 18.218], [3.732, 1.362, 23.784], [0.232, 6.614, 23.795], [3.734, 10.494, 22.313], [7.277, 5.501, 20.137], [7.233, 6.613, 23.789], [1.984, 4.133, 22.028], [1.972, 0.357, 18.209], [9.176, 0.602, 18.059], [3.746, 0.29, 20.17], [5.495, 1.705, 19.733], [0.235, 3.803, 23.843], [7.301, 8.084, 19.962], [5.482, 7.908, 23.42], [0.232, 10.496, 22.314], [7.044, 4.269, 18.337], [7.231, 3.803, 23.845], [0.082, 5.545, 19.935], [0.232, 9.056, 23.843], [8.98, 1.409, 21.833], [2.183, 3.034, 17.963], [3.757, 4.297, 18.663], [5.373, 5.584, 18.242], [1.951, 5.662, 12.682], [9.014, 1.795, 19.73], [8.918, 6.92, 19.741], [8.982, 7.909, 23.421], [8.984, 6.66, 21.836], [3.734, 6.613, 23.792], [5.482, 2.657, 23.419], [5.48, 1.408, 21.834], [0.232, 1.363, 23.786], [2.006, 1.673, 19.721], [7.231, 9.054, 23.844], [2.77, 9.838, 13.994], [5.48, 6.656, 21.836], [8.329, 7.653, 15.496], [8.983, 2.658, 23.419], [1.982, 7.91, 23.424], [8.195, 6.046, 17.852], [8.954, 3.35, 18.166], [0.233, 5.248, 22.321], [5.484, 9.379, 22.028], [3.734, 5.246, 22.319], [7.233, 1.362, 23.791], [2.266, 8.757, 15.807], [7.233, 5.245, 22.318], [1.981, 6.66, 21.839], [1.983, 2.658, 23.416], [7.234, 10.496, 22.317], [3.732, 3.804, 23.844], [2.123, 2.281, 15.573], [7.254, 9.639, 18.407], [3.788, 9.874, 16.436], [5.353, 3.105, 18.192], [9.397, 9.869, 14.452], [0.452, 9.415, 16.205], [2.222, 7.0, 15.02], [0.725, 5.422, 14.849], [6.887, 6.882, 13.662], [8.872, 2.105, 16.275], [3.709, 8.047, 19.925], [3.748, 6.009, 13.87], [5.457, 10.294, 14.921], [5.526, 4.81, 14.396], [2.557, 4.276, 14.887], [1.469, 0.437, 12.06], [10.307, 1.322, 14.932], [7.644, 0.257, 15.653], [5.166, 7.906, 14.566], [2.122, 8.326, 17.927]]}, "structure_after_r2SCAN": {"cell_angstrom": [10.5, 10.5, 29.0], "elements": "Si O O O O Si Si O O O Si O Si O O Si Si O Si Si O O O O O O O Si O O Si O O O O O O O Si O Si Si O O Si O Si O O O O Si O O O O Si O O O Si O O Si O O Si O O Si Si Si O O O O Hf O O Hf Hf O O O O O Hf O O O O O Hf O O O Hf O O O O O O Hf O O Hf Hf Hf O O O O O Hf O O Hf Hf Hf O O Hf O O Hf O O O O Hf Hf O O Hf O Hf O Hf Hf O Hf Hf O Nd Lu O O Nd O O Lu Nd Lu O Lu Nd O O O O O O O", "tags": "11111010010010001101010101001101001111001001101010010010000111100101101111211121121112111212112221221111212212122111111222222121212211222212222211111111111111111111", "positions_angstrom": [[5.959, 3.55, 14.748], [4.983, 7.01, 11.937], [2.693, 3.292, 11.906], [7.528, 9.302, 12.511], [7.238, 3.455, 19.494], [1.683, 9.349, 5.878], [9.194, 6.815, 9.56], [3.358, 4.165, 8.474], [4.925, 0.256, 5.635], [8.382, 7.961, 10.352], [9.61, 0.079, 6.062], [5.833, 0.377, 8.102], [3.94, 2.423, 11.34], [0.012, 7.313, 8.754], [5.95, 8.423, 5.306], [5.747, 9.278, 8.372], [8.43, 1.517, 9.836], [6.842, 2.711, 13.526], [7.364, 8.308, 6.15], [6.841, 3.242, 11.995], [2.105, 6.207, 7.721], [0.121, 4.009, 12.162], [8.967, 1.576, 5.884], [7.127, 3.82, 15.886], [4.511, 8.769, 7.427], [5.422, 8.689, 9.842], [7.072, 8.589, 7.733], [4.584, 9.181, 5.833], [7.946, -0.037, 9.973], [4.131, 0.984, 12.132], [1.116, 0.447, 8.183], [7.756, 4.596, 11.969], [8.209, 4.13, 6.574], [3.106, 8.949, 5.155], [9.396, 5.973, 13.401], [9.168, 8.83, 17.502], [7.584, 2.259, 10.971], [5.293, 3.32, 11.477], [8.014, 2.541, 6.806], [8.266, 6.064, 8.475], [9.081, 7.517, 16.463], [0.682, 6.831, 7.35], [0.907, 7.991, 6.271], [9.863, 9.796, 11.635], [4.317, 7.794, 10.708], [1.533, 2.036, 8.168], [8.321, 9.37, 11.123], [8.243, 2.182, 8.378], [1.598, 4.898, 10.09], [2.145, 10.183, 7.19], [6.48, 2.259, 6.398], [0.398, 0.317, 10.882], [10.131, 0.107, 7.62], [10.202, 5.732, 6.694], [4.754, 2.504, 15.017], [7.892, 6.78, 5.981], [8.597, 5.654, 6.925], [3.987, 2.076, 7.208], [8.492, 9.428, 5.742], [9.634, 5.796, 10.697], [1.625, 4.522, 11.672], [3.587, 6.659, 9.759], [10.0, 1.554, 10.323], [5.31, 1.259, 6.839], [0.48, 10.253, 5.184], [3.605, 1.975, 9.818], [3.064, 2.584, 8.406], [1.165, 10.21, 9.604], [3.294, 8.995, 11.263], [2.675, 5.5, 9.041], [2.982, 10.274, 12.212], [9.345, 5.061, 12.094], [2.145, 6.114, 17.864], [3.736, 3.44, 19.702], [2.027, 10.016, 21.623], [0.25, 4.007, 15.936], [0.354, 10.181, 18.01], [10.442, 6.646, 16.409], [9.025, 10.016, 21.622], [3.93, 10.154, 18.113], [2.027, 7.542, 19.293], [3.777, 9.69, 23.436], [5.537, 8.954, 17.713], [0.373, 3.438, 19.393], [0.283, 0.894, 19.753], [2.023, 2.043, 21.422], [0.475, 4.822, 17.841], [0.283, 8.705, 19.431], [3.769, 6.17, 19.836], [5.526, 4.764, 21.622], [7.373, 0.974, 19.722], [9.027, 4.768, 21.625], [5.583, 7.596, 19.267], [5.498, 1.0, 17.82], [3.776, 1.997, 23.376], [0.275, 7.249, 23.386], [3.778, 11.129, 21.905], [7.304, 6.112, 19.749], [7.276, 7.248, 23.381], [2.027, 4.768, 21.62], [1.959, 0.982, 17.736], [9.26, 1.169, 17.679], [3.75, 0.9, 19.758], [5.524, 2.298, 19.331], [0.279, 4.438, 23.435], [7.35, 8.699, 19.501], [5.526, 8.543, 23.012], [0.275, 11.131, 21.906], [7.076, 4.824, 17.973], [7.275, 4.438, 23.437], [0.124, 6.146, 19.558], [0.275, 9.691, 23.435], [9.024, 2.044, 21.425], [2.235, 3.602, 17.637], [3.798, 4.894, 18.288], [5.414, 6.167, 17.833], [2.003, 5.811, 12.533], [9.038, 2.392, 19.354], [8.941, 7.522, 19.352], [9.025, 8.544, 23.012], [9.027, 7.295, 21.428], [3.778, 7.248, 23.384], [5.526, 3.292, 23.011], [5.524, 2.043, 21.425], [0.276, 1.998, 23.378], [2.049, 2.263, 19.325], [7.274, 9.689, 23.436], [2.891, 9.9, 13.749], [5.524, 7.291, 21.428], [8.482, 8.022, 15.073], [9.026, 3.292, 23.011], [2.025, 8.545, 23.016], [8.167, 6.603, 17.465], [8.995, 3.936, 17.827], [0.276, 5.883, 21.913], [5.527, 10.014, 21.62], [3.777, 5.881, 21.91], [7.277, 1.996, 23.382], [2.273, 9.066, 15.542], [7.277, 5.88, 21.91], [2.025, 7.295, 21.431], [2.026, 3.292, 23.008], [7.277, 11.13, 21.908], [3.776, 4.438, 23.436], [2.192, 2.568, 15.479], [7.296, 10.262, 17.893], [3.715, 10.381, 16.08], [5.374, 3.686, 17.814], [9.305, 10.222, 14.266], [0.481, 9.782, 15.81], [2.24, 7.29, 14.801], [0.792, 5.688, 14.604], [6.929, 7.098, 13.492], [8.976, 2.592, 15.961], [3.779, 8.647, 19.537], [3.795, 6.228, 13.783], [5.451, 10.532, 14.671], [5.612, 5.032, 14.135], [2.668, 4.601, 14.778], [1.583, 0.583, 11.916], [10.308, 1.681, 14.635], [7.582, 0.483, 15.56], [5.278, 8.173, 14.442], [2.137, 8.897, 17.642]]}, "notes_on_the_results": {"known_limit": "Where our DFT code holds a lanthanide's 4f shell in the core, it uses pslibrary's PAW files with an added f projector. That projector was set by agreement with VASP, so a repeat in VASP isn't wholly independent. "}, "run_times": ["melt and quench of 2 cells with the learned potential PET-MAD, 64 runs (164 atoms): 2,451 to 6,297 s each on 4 vCPUs (AMD EPYC, Intel Xeon).", "r²SCAN relaxation in our DFT code, 128 runs (164 atoms): 128 to 1,250 s each on 16 vCPUs (AMD EPYC, Intel Xeon).", "HSE06 single point in our DFT code, 4 runs (164 atoms): 422 to 1,020 s each on 16 vCPUs (AMD EPYC, Intel Xeon)."]}